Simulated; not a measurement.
{"formula": "NbSe3", "space_group": "P2_1/m", "property": "relaxed structure and ground state", "method": {"name": "revPBE+D3", "program": "dft", "in_general": "The crystal is relaxed with density functional theory in a plane-wave PAW code, using revPBE+D3, with spin. That is revPBE, a GGA functional, with the D3(BJ) correction for dispersion forces. DFT starts from a learned potential's guess (PET-MAD or PET-OMat) where that lies near the starting structure, and from the starting structure too where the guess goes far. A few collinear magnetic orders are tried wherever a moment survives, and the relaxation keeps the starting symmetry unless such an order lowers it. All this is at 0 K, for perfectly ordered crystals, without zero-point energy, spin–orbit coupling or a Hubbard U."}, "structure": {"cell": {"a": 9.745, "b": 3.43, "c": 15.143, "beta": 107.37}, "sites": [["Nb", "2e", 0.04, 0.25, 0.3808], ["Nb", "2e", 0.326, 0.25, 0.0374], ["Nb", "2e", 0.3935, 0.25, 0.7062], ["Se", "2e", 0.1272, 0.25, 0.5673], ["Se", "2e", 0.3927, 0.25, 0.2264], ["Se", "2e", 0.4626, 0.25, 0.904], ["Se", "2e", 0.5704, 0.25, 0.4166], ["Se", "2e", 0.7434, 0.25, 0.5863], ["Se", "2e", 0.7794, 0.25, 0.2506], ["Se", "2e", 0.8352, 0.25, 0.0813], ["Se", "2e", 0.8522, 0.25, 0.9247], ["Se", "2e", 0.9325, 0.25, 0.7435]], "relaxed_in": "revPBE+D3", "starting_structure": "a measured one from the Crystallography Open Database", "before_relaxation": {"space_group": "P2_1/m", "cell": {"a": 10.009, "b": 3.48, "c": 15.497, "beta": 108.04}, "sites": [["Nb", "2e", 0.0347, 0.25, 0.3815], ["Nb", "2e", 0.3329, 0.25, 0.0387], ["Nb", "2e", 0.3897, 0.25, 0.7059], ["Se", "2e", 0.1244, 0.25, 0.5665], ["Se", "2e", 0.4029, 0.25, 0.2241], ["Se", "2e", 0.4613, 0.25, 0.9054], ["Se", "2e", 0.5775, 0.25, 0.4131], ["Se", "2e", 0.7533, 0.25, 0.5877], ["Se", "2e", 0.7785, 0.25, 0.2512], ["Se", "2e", 0.8312, 0.25, 0.0755], ["Se", "2e", 0.842, 0.25, 0.9246], ["Se", "2e", 0.9355, 0.25, 0.739]]}}, "values": {"volume_Å3_per_atom": 20.13, "density_g_per_cm3": 6.8, "formation_energy_eV_per_atom": -0.704, "band_gap_eV": 0.0, "magnetic_order": "none"}, "measured": ["Measured at 145 K: a = 10.009 Å, b = 3.480 Å, c = 15.497 Å and β = 108.04° (Hodeau et al., Journal of Physics C Solid State Physics, 1978; COD 1009037). The relaxed volume is 5.9% smaller. In the measured cell, the relaxed fractional coordinates put every atom within 0.12 Å of its measured place. One Se atom's nearest Se in the measured crystal lies at 2.37 Å, and in the relaxed one those two lie 2.43 Å apart. Either the calculation or the measurement may be at fault, since published coordinates are often much less sure than the cell."], "notes_on_the_results": {"notes": ["Relaxed NbSe₃: space group P2_1/m, 24 atoms in the primitive cell, 20.13 Å³ per atom, 6.80 g/cm³", "Neighbours: Nb1 and Nb2 have 8 Se at 2.62 to 2.74 Å. Nb3 has 8 Se at 2.62 to 2.87 Å. Se1 has 4 Nb (2 at 2.64, 1 at 2.70 and 1 at 2.81 Å) and 4 Se (2 at 3.14 and 2 at 3.20 Å). Se2 has 3 Nb (2 at 2.66 and 1 at 2.74 Å) and 1 Se at 2.88 Å. Se3 has 4 Nb (2 at 2.62, 1 at 2.73 and 1 at 2.87 Å). Se4 and Se5 have 2 Se at 2.54 to 2.88 Å and 2 Nb at 2.63 to 2.65 Å. Se6 has 3 Nb (2 at 2.62 and 1 at 2.71 Å) and 3 Se (1 at 2.77 and 2 at 3.14 Å). Se7 and Se8 have 2 Se (1 at 2.43 and 1 at 2.77 to 3.07 Å) and 2 Nb at 2.62 to 2.64 Å. Se9 has 2 Se at 2.54 and 3.07 Å and 2 Nb at 2.62 Å. The shortest Nb–Nb distance is 3.43 Å.", "The strongest bonds, judged by their lengths, form layers, and the shortest contact between those is Se–Se at 3.07 Å.", "DFT ends in this structure both from the starting structure and from a learned potential's guess.", "Formation energy: −0.704 eV per atom, from bcc Nb (space group Im-3m) and trigonal Se (space group P3_121).", "Magnetism: no moments. No lower state came from starting with parallel spins.", "Band gap (revPBE+D3): none, so it is a metal. The density of states at the Fermi level, averaged over about 0.1 eV, is 0.18 per eV per atom."]}, "run_times": {"this_calculation": ["The learned potential PET-MAD, first guess at the structure, which DFT may not use (24 atoms): 16 s on 4 vCPUs (AMD EPYC).", "revPBE+D3 single point, 3 runs (24 atoms): from 18 s (72 k-points, light settings) to 33 s (24 k-points, spin-polarised) on 4 vCPUs (AMD EPYC), summing to 78 s.", "revPBE+D3 single point, 2 runs (24 atoms, 72 k-points, spin-polarised, light settings): 16 to 54 s each on 16 vCPUs.", "revPBE+D3 relaxation, 4 runs (24 atoms): from 12 s (30 k-points, 7 steps) to 79 s (200 k-points, 5 steps) on 16 vCPUs, summing to 3.0 min.", "revPBE+D3 single point with band energies (24 atoms, 96 k-points, bands at 172 k-points): 90 s on 16 vCPUs (AMD EPYC).", "s-dftd3, D3 dispersion energies at several volumes (24 atoms): 1 s on 4 vCPUs (AMD EPYC).", "Together these used 97 vCPU-minutes."]}}